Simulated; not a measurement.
{"property": "energy of a planar fault", "host": "GaAs", "host_structure": "zinc-blende", "fault": "coherent twin boundary on (1 1 1)", "condition": "−2% of biaxial strain", "series": ["The coherent twin boundary on (1 1 1) in zinc-blende GaAs, by biaxial strain"], "definition": "The energy is the excess over the perfect crystal, for each unit of the fault's area. The twin is a rotated one, which keeps the crystal's polarity. The strain lies in the fault's plane, and the crystal is free along the normal.", "method": "r²SCAN, with plane waves and PAW, in a periodic cell of 44 atoms with no vacuum, and two boundaries in its 73 Å. The stacking defines the structure, so none was searched for. The atoms and the cell relaxed along the normal, keeping the threefold symmetry. The plane waves faded out smoothly about a cutoff of 390 eV, with Gaussian smearing of 0.01 eV, and energies are taken to zero width. It was relaxed on 7×7×1 k-points, and its energy is on 12×12×1. The DFT code's search for lower electronic states ran on each final structure, and included magnetic ones. HSE06, PBEsol and LDA repeated it as single points on r²SCAN's structures, at 300, 300 and 300 eV. The structures were scaled by 0.999 for PBEsol and 0.989 for LDA, which brings the pure host to that functional's own volume. HSE06 took the coarser mesh, and its energies add r²SCAN's change from that to the finer one. TASK gave band edges alone. There is no spin–orbit coupling, and no vibration or temperature. Neighbours are listed out to 2.99 Å, or to 1.22 times the nearest one's distance if that is more.", "known_errors": "Against measured intrinsic, I2 and single Shockley faults in 20 semiconductors, the median error was 10% (6 mJ/m²) in r²SCAN, 11% in HSE06, 18% in PBEsol and 29% in LDA. r²SCAN missed by a factor of 1.7 to 4.6 in ZnO, where it was low, and in GaN, InN, BeO, ZnS and ZnSe, where it was high. Other stackings' energies weren't checked. Cells half as long again moved 14 faults' energies by 1.2 mJ/m² (0.5%) on average, and at most by 9 (2.5%). The effect of strain or of carriers hasn't been checked against measurements.", "fault_energy_mJ_per_m2": {"r2SCAN": 17.8, "HSE06": 15.0, "PBEsol": 15.4, "LDA": 15.6}, "agreement": "The methods agree on the sign. They span 2.8, or 18% of their mean size.", "band_edges": {"about": "These are one-electron levels of the repeated cell, with no exciton. Each shift is from the perfect crystal's edge, aligned by the atoms' potentials midway between faults, and a narrowing over the gap means that the bands overlap. r²SCAN looked for the edges at the crystal's valleys and along lines of the plane's zone, and the other functionals took its best k-points, which are in the cell's first two reciprocal vectors. A share is a level's within 4 Å of a fault's middle, where 18% of the atoms lie. A level that the fault binds weakly or repels depends on the faults' spacing, and on the field that their steps of potential leave between them. A shift away from the gap comes from the repetition, and a lone fault has none. Against 12 measured falls of an exciton's energy at stacking faults, HSE06's narrowing had a median error of 23% (0.03 eV). It was within 15% for six of seven faults in 4H-SiC and 78% too large for the (4,1) fault, and 31 to 52% too small in GaN, ZnO and GaAs. Other boundaries' levels weren't checked. Cells half as long again moved five narrowings by 0.02 eV (14%) on average, and more than doubled 3C-SiC's, which is polar.", "HSE06": {"perfect_gap_eV": 1.505, "narrowing_eV": 0.006, "last_filled_level": {"shift_eV": 0.012, "share_near_a_fault": 0.26, "k_in_the_plane": [0.0, 0.0]}, "first_empty_level": {"shift_eV": 0.006, "share_near_a_fault": 0.17, "k_in_the_plane": [0.0, 0.0]}}, "r2SCAN": {"perfect_gap_eV": 1.093, "narrowing_eV": 0.005, "last_filled_level": {"shift_eV": 0.011, "share_near_a_fault": 0.26, "k_in_the_plane": [0.0, 0.0]}, "first_empty_level": {"shift_eV": 0.007, "share_near_a_fault": 0.17, "k_in_the_plane": [0.0, 0.0]}}, "TASK": {"perfect_gap_eV": 1.802, "narrowing_eV": 0.004, "last_filled_level": {"shift_eV": 0.01, "share_near_a_fault": 0.25, "k_in_the_plane": [0.0, 0.0]}, "first_empty_level": {"shift_eV": 0.006, "share_near_a_fault": 0.17, "k_in_the_plane": [0.0, 0.0]}}, "agreement_on_the_narrowing": "Every method is within 0.01 of zero."}, "rise_in_an_electron's_potential_energy_across_the_fault_towards_the_cation_face_eV": {"r2SCAN": -0.007, "HSE06": -0.004, "PBEsol": -0.008, "LDA": -0.01}, "at_the_fault_r2SCAN": {"energy_for_each_cell_of_the_plane_meV": 14.8, "area_of_that_cell_ang2": 13.36, "on_the_coarser_mesh_mJ_per_m2": 17.6, "expansion_along_the_normal_ang": 0.01, "layers_by_cubic_or_hexagonal_stacking": "ccccchcccccccccchccccc", "nearest_inequivalent_atoms": [{"element": "As", "height_ang": -5.38, "stacking": "cubic", "neighbours_ang": "3 Ga at 2.422, 1 Ga at 2.450", "bader_charge_e": -0.78}, {"element": "Ga", "height_ang": -4.53, "stacking": "cubic", "neighbours_ang": "3 As at 2.422, 1 As at 2.448", "bader_charge_e": 0.78}, {"element": "As", "height_ang": -2.09, "stacking": "cubic", "neighbours_ang": "3 Ga at 2.424, 1 Ga at 2.448", "bader_charge_e": -0.78}, {"element": "Ga", "height_ang": -1.23, "stacking": "hexagonal", "neighbours_ang": "3 As at 2.424, 1 As at 2.460", "bader_charge_e": 0.78}, {"element": "As", "height_ang": 1.23, "stacking": "hexagonal", "neighbours_ang": "3 Ga at 2.423, 1 Ga at 2.460", "bader_charge_e": -0.78}, {"element": "Ga", "height_ang": 2.08, "stacking": "cubic", "neighbours_ang": "3 As at 2.423, 1 As at 2.448", "bader_charge_e": 0.78}, {"element": "As", "height_ang": 4.53, "stacking": "cubic", "neighbours_ang": "3 Ga at 2.422, 1 Ga at 2.448", "bader_charge_e": -0.78}, {"element": "Ga", "height_ang": 5.38, "stacking": "cubic", "neighbours_ang": "3 As at 2.422, 1 As at 2.450", "bader_charge_e": 0.78}]}, "perfect_crystal_r2SCAN": {"space_group": "F-43m (216)", "unstrained_cell_to_which_the_indices_refer": {"a_ang": 5.668, "b_ang": 5.668, "c_ang": 5.668, "alpha": 90.0, "beta": 90.0, "gamma": 90.0}, "bulk_modulus_at_fixed_shape_and_sites_GPa": 72, "unstrained_gap_eV": 0.96, "stress_xx_yy_zz_GPa_tension_positive": [-3.7, -3.7, 0.0], "atoms": [{"element": "As", "neighbours_ang": "3 Ga at 2.422, 1 Ga at 2.450", "bader_charge_e": -0.78}, {"element": "Ga", "neighbours_ang": "3 As at 2.422, 1 As at 2.450", "bader_charge_e": 0.78}]}, "structure_r2SCAN": {"space_group": "P6_3mc (186)", "cell_ang": [[3.928, 0.0, 0.0], [1.964, 3.402, 0.0], [0.0, 0.0, 72.645]], "atoms_ang": ["Ga 0.000 0.000 -0.010", "As 0.000 0.000 2.440", "Ga 3.928 2.268 3.291", "As 3.928 2.268 5.741", "Ga 1.964 1.134 6.592", "As 1.964 1.134 9.042", "Ga 0.000 0.000 9.893", "As 0.000 0.000 12.342", "Ga 3.928 2.268 13.193", "As 3.928 2.268 15.642", "Ga 1.964 1.134 16.497", "As 1.964 1.134 18.957", "Ga 3.928 2.268 19.810", "As 3.928 2.268 22.258", "Ga 0.000 0.000 23.108", "As 0.000 0.000 25.558", "Ga 1.964 1.134 26.409", "As 1.964 1.134 28.859", "Ga 3.928 2.268 29.710", "As 3.928 2.268 32.160", "Ga 0.000 0.000 33.011", "As 0.000 0.000 35.461", "Ga 1.964 1.134 36.312", "As 1.964 1.134 38.762", "Ga 3.928 2.268 39.613", "As 3.928 2.268 42.063", "Ga 0.000 0.000 42.914", "As 0.000 0.000 45.364", "Ga 1.964 1.134 46.215", "As 1.964 1.134 48.665", "Ga 3.928 2.268 49.516", "As 3.928 2.268 51.964", "Ga 0.000 0.000 52.819", "As 0.000 0.000 55.280", "Ga 3.928 2.268 56.132", "As 3.928 2.268 58.580", "Ga 1.964 1.134 59.431", "As 1.964 1.134 61.880", "Ga 0.000 0.000 62.732", "As 0.000 0.000 65.181", "Ga 3.928 2.268 66.032", "As 3.928 2.268 68.482", "Ga 1.964 1.134 69.333", "As 1.964 1.134 71.783"]}, "run_times": ["r²SCAN relaxation of the perfect crystal, in the DFT code (2 atoms): 9 s on 8 vCPUs (AMD EPYC).", "r²SCAN relaxation of a fault, with single points of it and of the perfect crystal, in the DFT code (44 atoms): 238 s on 16 vCPUs (AMD EPYC).", "HSE06 single points on r²SCAN's structures, in the DFT code (44 atoms): 33 s on one H200.", "PBEsol search for the perfect crystal's volume, in the DFT code (2 atoms): 3 s on 8 vCPUs (AMD EPYC).", "PBEsol single points on r²SCAN's structures, in the DFT code (44 atoms): 159 s on 16 vCPUs (AMD EPYC).", "LDA search for the perfect crystal's volume, in the DFT code (2 atoms): 4 s on 8 vCPUs (AMD EPYC).", "LDA single points on r²SCAN's structures, in the DFT code (44 atoms): 158 s on 16 vCPUs (AMD EPYC).", "TASK single points on r²SCAN's structures, in the DFT code (44 atoms): 177 s on 32 vCPUs (AMD EPYC)."]}